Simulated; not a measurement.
{"formula": "La2Hf2O7", "space_group": "Fd-3m", "property": "the electronic and static permittivities, Born charges and optical vibrations at Γ", "method": {"name": "the dielectric response, starting from the crystal as relaxed in PBE+D3", "program": "our DFT code", "run_in": "PBE+D3", "as_run": ["Our DFT code calculated the response to a field and the vibrations at Γ by perturbation theory in PBE+D3, for the relaxed crystal."], "by_quantity": ["birefringence: PBE+D3, of the electrons alone, at long wavelengths; in size", "refractive index: PBE+D3, of the electrons alone, at long wavelengths"], "in_general": "Perturbation theory gives the electronic permittivity and, except in most magnets, the Born charges. Where it can't take the ground state's functional, another stands in. Harmonic vibrations give the ions' part. Against measurements, r²SCAN's electronic permittivity was typically 5% off (HSE06's 2%), at worst 31% high or 66% low, and the top frequency 3%. Across 120 crystals, r²SCAN's static permittivity was typically 4% off below 20, and 21% above. Our DFT code gives the electrons' response and force constants. A repeat uses VASP. Our own scripts take slopes where runs give only forces or Berry phases, impose symmetry and sum rules, find the modes, and apply Gonze and Lee's formulas."}, "notes": ["Our DFT code calculated the response to a field and the vibrations at Γ by perturbation theory in PBE+D3, for the relaxed crystal."], "structure": {"origin_choice": 2, "cell": {"a": 10.773}, "sites": [["La", "16c", 0, 0, 0], ["Hf", "16d", 0.5, 0.5, 0.5], ["O", "8a", 0.125, 0.125, 0.125], ["O", "48f", 0.419, 0.125, 0.125]], "relaxed_in": "PBE+D3", "starting_structure": "a calculated one from the Materials Project"}, "values": {"electronic_permittivity": 4.63, "static_permittivity": 28.6, "refractive_index": 2.151, "birefringence": 0, "lowest_optical_vibration_at_Γ_in_cm⁻¹": 50, "highest_vibration_at_Γ_without_the_longitudinal_shift_in_cm⁻¹": 742, "highest_vibration_at_Γ_with_the_longitudinal_shift_in_cm⁻¹": 742}, "notes_on_the_results": {"notes": ["Electronic permittivity ε∞, with the ions held: 4.63. Well below the gap and above the vibrations, the mean gives a refractive index of 2.151.", "Born charges in e, as means over directions: La +4.13, Hf +5.46 (principal values +4.71, +5.84 and +5.84), O1 −2.81, O2 −2.73 (principal values −3.80, −2.45 and −1.94).", "Static permittivity, with the ions free and the cell held: 28.6. Of the 23.9 that the ions add to the mean, 9.55 comes from the vibration at 282 cm⁻¹ (kinetic energy 54% O, 33% Hf and 12% La), 6.84 from that at 162 cm⁻¹ (59% Hf, 29% O and 12% La) and 4.73 from that at 131 cm⁻¹ (84% La and 11% O). The lowest vibration that adds 0.1 or more is at 83 cm⁻¹ (49% Hf and 46% La), and adds 1.60. The polar vibrations' mean frequency, weighted by what each adds and taken over inverse squares, is 163 cm⁻¹.", "Optical vibrations at Γ, without the longitudinal shift, run from 50 to 742 cm⁻¹, and number 63. The lowest one's kinetic energy is 98% La, and the highest one's 100% O. With the field that a long polar wave brings, the polar vibrations reach 632 cm⁻¹ at most, so the highest frequency is still the 742 of one that isn't polar."]}, "run_times": {"this_calculation": ["Our DFT code, PBE+D3 DFPT Γ-point phonons, permittivity and Born charges with their ground state (22 atoms, 3×3×3 k-mesh, 4×4×4 k-mesh for the field's response in a reduced basis): 1.9 min on 16 vCPUs (Intel Xeon)."]}}